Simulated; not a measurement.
{"material": "amorphous SiO₂/largely crystalline HfO₂ with an oxide layer of 75% Pr and 25% Gd", "family": "dipole layers between amorphous silica and largely crystalline hafnia", "design": {"dopant": "Pr", "codopant": "Gd", "share": 25}, "added_cations_1e14_per_cm2": {"Gd": 1.81, "Pr": 5.44}, "method": "Learned potentials made this structure. NEP89 quenched the two films, and PET-MAD relaxed them, and then, with every mass set to 25 u, melted the middle of the stack at 5000 K, held it at 3200 K for 4.5 ps, cooled it to 1400 K in 9 ps and then to 100 K, and relaxed it. r²SCAN in VASP at 420 eV (PAW, Γ point, dipole correction) then relaxed it for up to 12 steps, towards 0.12 eV/Å. Atoms tagged 0 stayed where the potentials put them, and those tagged 2 moved as one body. A threshold shift is the vacuum step of a blank, which is the same stack with a layer of HfO₂, less this stack's. The learned potential is poor for open 4f shells, so it melted Y in place of Gd, and only the DFT relaxation tells the two apart. There Gd is trivalent, with its 4f electrons held in the core, so their levels are left out of the gap. The learned potential is poor for open 4f shells, so it melted La in place of Pr, and only the DFT relaxation tells the two apart. There Pr is trivalent, with its 4f electrons held in the core, so their levels are left out of the gap. Our DFT code has no PAW file of Eu, Gd or Yb with 4f in the core, so VASP calculated these cells. The undoped ones are our DFT code's.", "check_against_measurements": "This method missed its check: for six elements, differences between mean shifts were 0.32 V off, where 0.25 was allowed and predicting no change gives 0.44. That supports a large change's direction, and not its size. The other quantities are unchecked. Measured with Gd alone, in other stacks: about −0.35 V from a cap of unknown dose, though +0.11 V without the gate's silicon overlayer (Caraveo-Frescas et al., Applied Physics Letters, 2012). No measured shift was compared for Pr.", "limits": "There is no silicon channel, gate metal or fixed charge, and the layer was put at the interface by hand. The potentials have no explicit long-range electrostatics. PET-MAD's energies favour large dipoles more than r²SCAN's do, so it probably exaggerates differences between layers. The slab's free faces can set its gap. The melt's height is fixed by an assumed volume for each oxide, which the added thickness mostly repeats.", "note": "This is one small glass. Its step scatters from glass to glass by 0.6 to 1.2 V, depending on the layer, so only the mean of many is a prediction. A state's shares are of its weight inside VASP's PAW spheres, and another division would give other shares.", "caution": "Some of these results are doubtful; see the notes after them.", "zero_of_the_shifts": "The blank only adds HfO₂ to HfO₂, which should shift nothing, yet its vacuum step lies 0.26 ± 0.05 V from that of the stack with no layer, for an unknown cause. So the zero of these shifts is unsure by about that much, and those from the blank were mostly more negative than the measured ones.", "threshold_shift_of_all_cells_V": {"mean": -0.551, "standard_error": 0.065, "cells": 128, "mean_from_the_stack_with_no_layer": -0.287}, "r2SCAN": {"vacuum_step_hafnia_less_silica_eV": -0.188, "slab_gap_eV": 3.854, "highest_filled_state_shares": {"O": 0.95, "Si": 0.0, "Hf": 0.05, "Pr": 0.0, "Gd": 0.0}, "lowest_empty_state_shares": {"O": 0.27, "Si": 0.06, "Hf": 0.2, "Pr": 0.26, "Gd": 0.22}, "threshold_shift_V": -1.43, "largest_force_left_eV_per_angstrom": 0.225, "dopants": {"Gd": {"effective_coordination_number": 4.98, "oxygen_bond_angstrom": 2.295, "share_of_its_oxygens_on_Si": 0.5, "share_of_its_oxygens_on_Hf": 0.6}, "Pr": {"effective_coordination_number": 5.23, "oxygen_bond_angstrom": 2.4, "share_of_its_oxygens_on_Si": 0.27, "share_of_its_oxygens_on_Hf": 0.81}}, "Si_O_Si_bridges": 43, "oxygens_on_one_Si": 10, "O_O_bonds": 0}, "structure_from_the_learned_potentials": {"cell_angstrom": [10.5, 10.5, 29.0], "elements": "O O O O Si O Si O O O O O Si O O Si Si Si O Si Si O O O Si O Si O O Si O O O Si O O O O O Si Si O O Si O O O O O Si Si O O O O O O Si Si O Si O O O Si Si O O Si O O Si O O Hf Hf O O O O O O O O O Hf Hf O Hf O Hf Hf Hf Hf O O Hf O Hf O O O O O O O O Hf Hf O Hf Hf Hf O O O Hf O O O O O O Hf O Hf O O O O O O Hf Hf O O O Hf O O O O Hf Hf Pr O O O O O Pr O O O O Pr O Pr O Gd Pr Pr O Gd", "tags": "10110000110111101011100100001110110111110001000101110100000011100101001011211212112221121211122221221211121222221122222121121111121221211112221211111111111111111111", "positions_angstrom": [[3.198, 8.13, 10.19], [8.443, 6.073, 7.636], [6.706, 2.251, 9.993], [5.959, 0.573, 11.964], [9.724, 2.888, 8.118], [2.887, 0.908, 7.822], [4.263, 3.494, 6.79], [10.034, 6.24, 5.626], [0.877, 9.406, 9.803], [8.881, 0.402, 17.429], [4.219, 4.968, 6.123], [9.78, 6.428, 10.186], [3.527, 1.774, 9.038], [4.598, 5.833, 10.178], [1.064, 7.747, 11.703], [7.697, 0.242, 5.647], [10.362, 5.384, 13.819], [8.454, 5.959, 6.003], [8.834, 0.407, 11.968], [4.952, 5.406, 11.689], [5.517, 6.911, 14.019], [3.634, 6.554, 7.985], [2.22, 6.694, 5.82], [0.471, 1.792, 11.732], [1.938, 1.7, 6.736], [7.77, 4.581, 5.413], [6.352, 8.117, 5.907], [4.83, 7.526, 5.763], [7.701, 4.781, 9.84], [6.097, 0.764, 10.369], [8.452, 2.935, 11.734], [3.028, 2.708, 6.034], [8.916, 8.774, 8.805], [8.955, 5.508, 9.086], [8.655, 2.882, 6.93], [9.436, 1.931, 9.498], [6.061, 4.162, 11.744], [3.681, 4.941, 12.508], [2.519, 2.016, 10.272], [9.439, 1.673, 11.159], [7.491, 9.409, 8.29], [9.236, 10.458, 5.204], [0.541, 7.594, 7.721], [2.033, 1.401, 11.68], [6.641, 9.567, 5.175], [3.904, 3.24, 8.382], [10.012, 4.357, 8.752], [6.838, 9.996, 9.657], [6.643, 8.289, 7.49], [3.315, 6.596, 9.562], [7.242, 3.548, 10.794], [2.339, 10.199, 11.752], [7.672, 0.173, 7.282], [2.921, 1.848, 12.942], [0.144, 10.117, 7.489], [0.609, 8.67, 5.32], [5.844, 3.1, 6.619], [0.024, 8.908, 8.569], [0.727, 7.261, 6.121], [7.322, 1.73, 5.095], [0.692, 6.269, 11.051], [0.506, 5.27, 12.31], [1.904, 5.899, 10.028], [1.306, 0.767, 5.564], [0.179, 10.134, 5.858], [1.928, 8.87, 10.89], [0.671, 2.4, 7.536], [3.55, 5.955, 16.946], [3.73, 6.478, 6.387], [7.495, 7.1, 5.361], [4.669, 0.817, 9.614], [7.357, 3.101, 6.002], [7.401, 3.314, 16.04], [2.064, 8.068, 19.025], [7.422, 7.182, 23.477], [0.116, 3.64, 19.298], [0.599, 3.136, 17.231], [8.57, 1.932, 23.904], [7.146, 10.27, 14.745], [8.896, 3.684, 22.092], [7.37, 1.61, 19.475], [3.142, 3.078, 16.021], [3.32, 5.428, 23.902], [0.922, 3.679, 21.899], [0.883, 8.932, 23.857], [9.499, 3.699, 16.049], [4.359, 1.459, 16.618], [8.571, 8.93, 23.905], [7.045, 3.023, 18.02], [6.17, 3.684, 21.892], [9.195, 0.232, 19.391], [4.06, 3.707, 19.716], [2.116, 4.656, 16.926], [7.422, 3.682, 23.478], [3.326, 8.936, 23.901], [6.129, 8.934, 23.846], [4.762, 8.934, 22.371], [5.286, 1.878, 14.701], [10.013, 8.933, 22.382], [3.325, 1.933, 23.901], [5.616, 6.729, 12.395], [3.641, 3.682, 22.084], [0.732, 5.994, 17.702], [6.424, 7.754, 17.107], [10.063, 9.031, 20.279], [3.646, 7.183, 22.092], [4.787, 5.436, 20.241], [4.761, 1.934, 22.371], [7.425, 0.181, 23.478], [0.881, 1.934, 23.859], [10.013, 1.933, 22.384], [2.175, 3.681, 23.482], [5.751, 0.269, 19.448], [6.637, 5.102, 18.111], [8.894, 7.185, 22.086], [6.125, 5.433, 23.849], [2.175, 7.182, 23.482], [6.172, 7.181, 21.89], [0.924, 7.185, 21.898], [7.02, 7.338, 14.497], [3.645, 0.185, 22.085], [1.322, 8.481, 16.113], [9.194, 8.978, 15.611], [2.18, 0.182, 23.483], [8.766, 5.716, 16.255], [0.301, 7.256, 19.401], [10.045, 1.962, 20.225], [9.467, 7.853, 18.009], [2.236, 3.957, 18.994], [0.877, 5.437, 23.85], [8.931, 3.646, 18.204], [8.567, 5.435, 23.901], [4.759, 5.432, 22.373], [6.826, 5.908, 16.3], [6.129, 1.935, 23.845], [7.352, 9.496, 19.036], [10.187, 5.421, 20.181], [10.251, 7.238, 16.249], [4.893, 9.027, 20.195], [8.898, 0.182, 22.092], [0.924, 0.181, 21.902], [6.173, 0.182, 21.892], [7.532, 9.601, 16.738], [10.009, 5.436, 22.377], [8.497, 8.799, 13.416], [6.211, 0.726, 17.243], [4.955, 3.017, 18.058], [9.957, 6.943, 14.081], [5.408, 5.443, 14.799], [9.214, 4.288, 14.044], [4.424, 10.342, 13.572], [3.95, 0.201, 18.257], [0.848, 5.046, 15.166], [4.531, 1.83, 20.323], [0.642, 0.289, 18.527], [2.312, 10.131, 19.919], [9.51, 1.863, 15.16], [0.477, 0.339, 16.301], [3.331, 0.065, 15.639], [3.967, 3.532, 14.061], [6.411, 7.163, 19.544], [3.416, 8.223, 16.847], [4.44, 8.039, 14.443], [7.591, 1.86, 14.105]]}, "structure_after_r2SCAN": {"cell_angstrom": [10.5, 10.5, 29.0], "elements": "O O O O Si O Si O O O O O Si O O Si Si Si O Si Si O O O Si O Si O O Si O O O Si O O O O O Si Si O O Si O O O O O Si Si O O O O O O Si Si O Si O O O Si Si O O Si O O Si O O Hf Hf O O O O O O O O O Hf Hf O Hf O Hf Hf Hf Hf O O Hf O Hf O O O O O O O O Hf Hf O Hf Hf Hf O O O Hf O O O O O O Hf O Hf O O O O O O Hf Hf O O O Hf O O O O Hf Hf Pr O O O O O Pr O O O O Pr O Pr O Gd Pr Pr O Gd", "tags": "10110000110111101011100100001110110111110001000101110100000011100101001011211212112221121211122221221211121222221122222121121111121221211112221211111111111111111111", "positions_angstrom": [[3.278, 8.135, 10.177], [8.443, 6.073, 7.636], [6.714, 2.32, 9.817], [6.06, 0.79, 11.908], [9.724, 2.888, 8.118], [2.887, 0.908, 7.822], [4.263, 3.494, 6.79], [10.034, 6.24, 5.626], [0.92, 9.38, 9.779], [8.785, 0.548, 17.105], [4.219, 4.968, 6.123], [9.843, 6.509, 10.091], [3.499, 1.791, 9.037], [4.708, 5.82, 10.029], [1.157, 7.729, 11.666], [7.697, 0.242, 5.647], [10.223, 5.442, 13.588], [8.454, 5.959, 6.003], [8.867, 0.262, 11.722], [5.016, 5.44, 11.559], [5.49, 7.023, 13.795], [3.634, 6.554, 7.985], [2.22, 6.694, 5.82], [0.438, 1.749, 11.725], [1.938, 1.7, 6.736], [7.77, 4.581, 5.413], [6.352, 8.117, 5.907], [4.83, 7.526, 5.763], [7.75, 4.836, 9.878], [6.121, 0.853, 10.305], [8.417, 2.832, 11.652], [3.028, 2.708, 6.034], [8.912, 8.791, 8.819], [8.986, 5.536, 9.078], [8.655, 2.882, 6.93], [9.446, 1.909, 9.441], [6.059, 4.136, 11.693], [3.67, 5.096, 12.312], [2.43, 2.038, 10.205], [9.443, 1.609, 11.075], [7.491, 9.409, 8.29], [9.236, 10.458, 5.204], [0.541, 7.594, 7.721], [2.008, 1.411, 11.628], [6.641, 9.567, 5.175], [3.904, 3.24, 8.382], [10.012, 4.357, 8.752], [6.798, 10.028, 9.621], [6.643, 8.289, 7.49], [3.378, 6.599, 9.55], [7.249, 3.55, 10.731], [2.374, 10.222, 11.698], [7.672, 0.173, 7.282], [2.92, 1.905, 12.841], [0.144, 10.117, 7.489], [0.609, 8.67, 5.32], [5.844, 3.1, 6.619], [0.024, 8.908, 8.569], [0.727, 7.261, 6.121], [7.322, 1.73, 5.095], [0.744, 6.291, 10.966], [0.47, 5.236, 12.144], [1.959, 5.902, 9.962], [1.306, 0.767, 5.564], [0.179, 10.134, 5.858], [1.993, 8.867, 10.862], [0.671, 2.4, 7.536], [3.428, 6.08, 16.473], [3.73, 6.478, 6.387], [7.495, 7.1, 5.361], [4.639, 0.87, 9.662], [7.357, 3.101, 6.002], [7.336, 3.433, 15.825], [1.996, 8.22, 18.637], [7.357, 7.392, 23.089], [0.077, 3.832, 19.006], [0.519, 3.292, 16.98], [8.504, 2.142, 23.516], [6.993, 10.346, 14.506], [8.831, 3.894, 21.704], [7.328, 1.759, 19.14], [2.998, 3.16, 15.823], [3.254, 5.639, 23.514], [0.857, 3.89, 21.511], [0.818, 9.142, 23.469], [9.429, 3.806, 15.801], [4.245, 1.589, 16.432], [8.506, 9.14, 23.517], [7.012, 3.251, 17.793], [6.105, 3.894, 21.504], [9.142, 0.42, 19.052], [4.024, 3.92, 19.37], [2.004, 4.797, 16.642], [7.357, 3.892, 23.09], [3.26, 9.146, 23.513], [6.064, 9.144, 23.458], [4.696, 9.144, 21.983], [5.217, 2.004, 14.569], [9.948, 9.143, 21.994], [3.259, 2.143, 23.513], [5.708, 6.78, 12.19], [3.576, 3.892, 21.696], [0.662, 6.178, 17.386], [6.319, 7.898, 16.848], [10.032, 9.214, 19.913], [3.58, 7.393, 21.704], [4.721, 5.655, 19.868], [4.696, 2.144, 21.983], [7.36, 0.391, 23.09], [0.815, 2.144, 23.471], [9.948, 2.144, 21.996], [2.11, 3.891, 23.094], [5.697, 0.426, 19.153], [6.627, 5.296, 17.879], [8.829, 7.396, 21.698], [6.06, 5.643, 23.461], [2.11, 7.392, 23.094], [6.106, 7.391, 21.502], [0.859, 7.395, 21.51], [6.969, 7.454, 14.323], [3.58, 0.395, 21.697], [1.226, 8.602, 15.748], [9.137, 9.126, 15.322], [2.114, 0.392, 23.095], [8.706, 5.845, 15.98], [0.226, 7.434, 19.055], [9.996, 2.15, 19.874], [9.359, 8.004, 17.685], [2.19, 4.158, 18.686], [0.812, 5.647, 23.462], [8.889, 3.839, 17.931], [8.502, 5.645, 23.513], [4.693, 5.642, 21.985], [6.783, 6.056, 16.05], [6.064, 2.145, 23.457], [7.326, 9.653, 18.769], [10.112, 5.63, 19.834], [10.159, 7.368, 15.94], [4.83, 9.19, 19.832], [8.832, 0.392, 21.704], [0.858, 0.392, 21.514], [6.107, 0.392, 21.504], [7.449, 9.715, 16.486], [9.944, 5.646, 21.989], [8.411, 8.892, 13.175], [6.062, 0.715, 16.993], [4.934, 3.212, 17.72], [9.862, 7.022, 13.779], [5.386, 5.551, 14.564], [9.033, 4.394, 13.794], [4.456, 10.475, 13.466], [3.808, 0.427, 18.05], [0.702, 5.093, 14.914], [4.535, 2.057, 19.965], [0.572, 0.467, 18.195], [2.21, 10.255, 19.597], [9.467, 1.994, 14.893], [0.382, 0.419, 15.976], [3.248, 0.166, 15.435], [3.917, 3.676, 13.911], [6.442, 7.356, 19.225], [3.304, 8.361, 16.566], [4.399, 8.158, 14.142], [7.472, 1.993, 13.916]]}, "notes_on_the_results": {"known_limit": "Where our DFT code holds a lanthanide's 4f shell in the core, it uses pslibrary's PAW files with an added f projector. That projector was set by agreement with VASP, so a repeat in VASP isn't wholly independent. "}, "run_times": ["melt and quench of 2 cells with the learned potential PET-MAD, 64 runs (164 atoms): 1,934 to 5,823 s each on 4 vCPUs (AMD EPYC, Intel Xeon).", "r²SCAN relaxation in VASP, 128 runs (164 atoms): 898 to 4,539 s each on 16 vCPUs (AMD EPYC, Intel Xeon).", "HSE06 single point in VASP, 4 runs (164 atoms): 1,324 to 2,390 s each on 16 vCPUs (AMD EPYC, Intel Xeon)."]}